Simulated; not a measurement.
{"material": "amorphous La₀.₇Ba₀.₃O₁.₁₆N₀.₁₃ on GaN", "family": "amorphous insulators on GaN and silicon carbide", "design": {"channel": "GaN", "host": "La", "guest": "Ba", "share": 0.3, "nitrogen": 0.1}, "what": "one periodic stack of amorphous La₀.₇Ba₀.₃O₁.₁₆N₀.₁₃ and GaN(0001), with two interfaces", "formula": "Ba12Ga120La28H18N126O54", "method": "Quenched from the melt with the learned potential PET-MAD, and partly relaxed in r²SCAN with the channel's inner planes held. The barriers use this stack's line-up, HSE06 edges for the channel, and dielectric-dependent PBE0 edges for the vibrating glass. The channel is two mirrored halves, whose backs are capped with hydrogen and face each other across a gap.", "check_against_measurements": {"summary": "Barriers for holes were compared with 18 photoemission values from three groups, mostly of simple oxides on GaN. A change of insulator within one group's values was 0.63 eV off, against 1.03 eV for predicting no change, but among the metal oxides alone it was hardly better than predicting no change. Barriers for electrons failed the same check (1.6 eV off, no better than no change), and oxynitrides, the interface's own dipole and the other properties are unchecked.", "properties": {"barrier for holes": {"bar": "missed, with an error in a change of 0.63 eV, where 0.5 was allowed and predicting no change gives 1.03", "least_change_taken_as_resolved": "0.65 eV"}}, "failed": {"barrier for electrons": "an error in a change of 1.63 eV, against a bar of 0.50 and 1.60 for predicting no change"}}, "known_limit": "Against 12 measured cases on GaN and SiC, ten of this method's conduction edges were within about 0.8 eV, as often high as low. MgO's was about 3 eV too low, and that of an oxide of Al and Ti 1.5 eV too high. So a change in the barrier for electrons between insulators was no better than predicting none.", "caveats": ["By our own rule, a cell is partly crystallised if its cations' strongest Bragg peak is over half a perfect crystal's. Glassy ones have 0.15 to 0.4 of it, and some lie between.", "The hybrid's gaps of these glasses can miss those of real films by about 2 eV either way. Silica's is 9.9 eV against a measured 8.9 (Afanas'ev and Stesmans, 2000), and MgO's barriers on GaN are 2.3 eV for holes and 0.1 for electrons, against a measured 1.2 and 2.8 (Supardan and colleagues, 2019)."], "against_photoemission": "This very pair wasn't compared. In the check's La₂O₃ on GaN, the barrier for holes is 0.97 eV below one group's measured value. Nitrogen moves the valence edge, and this design may miss by another amount.", "quench_ps": 13.8, "partly_crystallised": false, "strongest_bragg_peak_of_the_cations": 0.298, "barriers_ev": {"electrons": 0.576, "holes": -0.609}, "r2scan_gap_at_one_k_point_ev": 0.019, "largest_force_left_ev_angstrom": 0.816, "structure_from_learned_potential": {"lattice_angstrom": [[9.567, 5.524, 0.0], [-9.567, 5.524, 0.0], [0.0, 0.0, 50.004]], "sites_fractional": [["Ga", 0.0053, 0.499, 0.5637], ["Ga", 0.166, 0.8339, 0.563], ["Ga", 0.9944, 0.9924, 0.5623], ["Ga", 0.1613, 0.319, 0.5622], ["Ga", 0.3323, 0.6705, 0.5618], ["Ga", 0.3439, 0.1664, 0.5632], ["Ga", 0.4966, 0.5048, 0.5642], ["Ga", 0.666, 0.849, 0.5623], ["Ga", 0.4976, 0.9974, 0.5521], ["Ga", 0.6694, 0.3392, 0.5512], ["Ga", 0.8306, 0.6629, 0.5614], ["Ga", 0.8359, 0.1673, 0.5524], ["N", 0.1656, 0.668, 0.5492], ["N", 0.3319, 0.9993, 0.5476], ["N", 0.1701, 0.1573, 0.5497], ["N", 0.3266, 0.4965, 0.5503], ["N", 0.4982, 0.8315, 0.5465], ["N", 0.501, 0.339, 0.5488], ["N", 0.6641, 0.6741, 0.5508], ["N", 0.8356, 0.0009, 0.5469], ["N", 0.6666, 0.1676, 0.548], ["N", 0.8405, 0.5004, 0.5475], ["N", 0.998, 0.8294, 0.549], ["N", 0.0029, 0.3339, 0.5481], ["Ga", 0.1671, 0.6676, 0.5098], ["Ga", 0.3294, 0.9994, 0.5081], ["Ga", 0.1665, 0.165, 0.5099], ["Ga", 0.3324, 0.4997, 0.5101], ["Ga", 0.4995, 0.8297, 0.5075], ["Ga", 0.496, 0.3341, 0.5084], ["Ga", 0.666, 0.6672, 0.5103], ["Ga", 0.834, 0.997, 0.5077], ["Ga", 0.6668, 0.1664, 0.5058], ["Ga", 0.8384, 0.5041, 0.508], ["Ga", 0.0003, 0.8331, 0.5096], ["Ga", 0.004, 0.3371, 0.5083], ["N", 0.0, 0.5, 0.4964], ["N", 0.1667, 0.8333, 0.4964], ["N", 0.0, 0.0, 0.4964], ["N", 0.1667, 0.3333, 0.4964], ["N", 0.3333, 0.6667, 0.4964], ["N", 0.3333, 0.1667, 0.4964], ["N", 0.5, 0.5, 0.4964], ["N", 0.6667, 0.8333, 0.4964], ["N", 0.5, 0.0, 0.4964], ["N", 0.6667, 0.3333, 0.4964], ["N", 0.8333, 0.6667, 0.4964], ["N", 0.8333, 0.1667, 0.4964], ["Ga", 0.0, 0.5, 0.4572], ["Ga", 0.1667, 0.8333, 0.4572], ["Ga", 0.0, 0.0, 0.4572], ["Ga", 0.1667, 0.3333, 0.4572], ["Ga", 0.3333, 0.6667, 0.4572], ["Ga", 0.3333, 0.1667, 0.4572], ["Ga", 0.5, 0.5, 0.4572], ["Ga", 0.6667, 0.8333, 0.4572], ["Ga", 0.5, 0.0, 0.4572], ["Ga", 0.6667, 0.3333, 0.4572], ["Ga", 0.8333, 0.6667, 0.4572], ["Ga", 0.8333, 0.1667, 0.4572], ["N", 0.1667, 0.6667, 0.4444], ["N", 0.3333, 1.0, 0.4444], ["N", 0.1667, 0.1667, 0.4444], ["N", 0.3333, 0.5, 0.4444], ["N", 0.5, 0.8333, 0.4444], ["N", 0.5, 0.3333, 0.4444], ["N", 0.6667, 0.6667, 0.4444], ["N", 0.8333, 1.0, 0.4444], ["N", 0.6667, 0.1667, 0.4444], ["N", 0.8333, 0.5, 0.4444], ["N", 0.0, 0.8333, 0.4444], ["N", 1.0, 0.3333, 0.4444], ["Ga", 0.1667, 0.6667, 0.4053], ["Ga", 0.3333, 1.0, 0.4053], ["Ga", 0.1667, 0.1667, 0.4053], ["Ga", 0.3333, 0.5, 0.4053], ["Ga", 0.5, 0.8333, 0.4053], ["Ga", 0.5, 0.3333, 0.4053], ["Ga", 0.6667, 0.6667, 0.4053], ["Ga", 0.8333, 1.0, 0.4053], ["Ga", 0.6667, 0.1667, 0.4053], ["Ga", 0.8333, 0.5, 0.4053], ["Ga", 0.0, 0.8333, 0.4053], ["Ga", 1.0, 0.3333, 0.4053], ["N", 0.0, 0.5, 0.3925], ["N", 0.1667, 0.8333, 0.3925], ["N", 0.0, 0.0, 0.3925], ["N", 0.1667, 0.3333, 0.3925], ["N", 0.3333, 0.6667, 0.3925], ["N", 0.3333, 0.1667, 0.3925], ["N", 0.5, 0.5, 0.3925], ["N", 0.6667, 0.8333, 0.3925], ["N", 0.5, 0.0, 0.3925], ["N", 0.6667, 0.3333, 0.3925], ["N", 0.8333, 0.6667, 0.3925], ["N", 0.8333, 0.1667, 0.3925], ["Ga", 0.0, 0.5, 0.3534], ["Ga", 0.1667, 0.8333, 0.3534], ["Ga", 0.0, 0.0, 0.3534], ["Ga", 0.1667, 0.3333, 0.3534], ["Ga", 0.3333, 0.6667, 0.3534], ["Ga", 0.3333, 0.1667, 0.3534], ["Ga", 0.5, 0.5, 0.3534], ["Ga", 0.6667, 0.8333, 0.3534], ["Ga", 0.5, 0.0, 0.3534], ["Ga", 0.6667, 0.3333, 0.3534], ["Ga", 0.8333, 0.6667, 0.3534], ["Ga", 0.8333, 0.1667, 0.3534], ["N", 0.1667, 0.6667, 0.3406], ["N", 0.3333, 1.0, 0.3406], ["N", 0.1667, 0.1667, 0.3406], ["N", 0.3333, 0.5, 0.3406], ["N", 0.5, 0.8333, 0.3406], ["N", 0.5, 0.3333, 0.3406], ["N", 0.6667, 0.6667, 0.3406], ["N", 0.8333, 1.0, 0.3406], ["N", 0.6667, 0.1667, 0.3406], ["N", 0.8333, 0.5, 0.3406], ["N", 0.0, 0.8333, 0.3406], ["N", 1.0, 0.3333, 0.3406], ["H", 0.3333, 1.0, 0.3202], ["H", 0.1667, 0.1667, 0.3202], ["H", 0.3333, 0.5, 0.3202], ["H", 0.5, 0.8333, 0.3202], ["H", 0.6667, 0.6667, 0.3202], ["H", 0.6667, 0.1667, 0.3202], ["H", 0.8333, 0.5, 0.3202], ["H", 0.0, 0.8333, 0.3202], ["H", 1.0, 0.3333, 0.3202], ["Ga", 0.9993, 0.4991, 0.9993], ["Ga", 0.1669, 0.841, 0.9963], ["Ga", 0.9988, 0.9992, 0.0121], ["Ga", 0.1632, 0.3289, 0.0001], ["Ga", 0.3333, 0.6684, 0.0067], ["Ga", 0.3365, 0.1677, 0.9984], ["Ga", 0.5003, 0.5046, 0.9995], ["Ga", 0.6742, 0.8346, 0.9987], ["Ga", 0.5006, 0.0047, 0.9973], ["Ga", 0.6658, 0.3344, 0.0134], ["Ga", 0.831, 0.6639, 0.9983], ["Ga", 0.834, 0.1703, 0.0005], ["N", 0.1657, 0.6717, 0.0111], ["N", 0.3342, 0.0006, 0.0116], ["N", 0.1702, 0.1665, 0.0136], ["N", 0.3299, 0.4982, 0.0127], ["N", 0.5044, 0.8369, 0.0107], ["N", 0.4976, 0.3364, 0.0133], ["N", 0.668, 0.6678, 0.0126], ["N", 0.8319, 0.003, 0.014], ["N", 0.665, 0.1647, 0.0138], ["N", 0.836, 0.5026, 0.0138], ["N", 0.9977, 0.8294, 0.0126], ["N", 0.001, 0.3348, 0.0132], ["Ga", 0.1652, 0.6677, 0.052], ["Ga", 0.3334, 0.9998, 0.051], ["Ga", 0.1706, 0.17, 0.0534], ["Ga", 0.333, 0.4986, 0.0527], ["Ga", 0.5024, 0.8357, 0.052], ["Ga", 0.4953, 0.3336, 0.0534], ["Ga", 0.6672, 0.6669, 0.0516], ["Ga", 0.8299, 0.0001, 0.0536], ["Ga", 0.6662, 0.1622, 0.0535], ["Ga", 0.8379, 0.5045, 0.0535], ["Ga", 0.0001, 0.829, 0.0528], ["Ga", 0.0003, 0.3337, 0.052], ["N", 0.0, 0.5, 0.0647], ["N", 0.1667, 0.8333, 0.0647], ["N", 0.0, 0.0, 0.0647], ["N", 0.1667, 0.3333, 0.0647], ["N", 0.3333, 0.6667, 0.0647], ["N", 0.3333, 0.1667, 0.0647], ["N", 0.5, 0.5, 0.0647], ["N", 0.6667, 0.8333, 0.0647], ["N", 0.5, 0.0, 0.0647], ["N", 0.6667, 0.3333, 0.0647], ["N", 0.8333, 0.6667, 0.0647], ["N", 0.8333, 0.1667, 0.0647], ["Ga", 0.0, 0.5, 0.1039], ["Ga", 0.1667, 0.8333, 0.1039], ["Ga", 0.0, 0.0, 0.1039], ["Ga", 0.1667, 0.3333, 0.1039], ["Ga", 0.3333, 0.6667, 0.1039], ["Ga", 0.3333, 0.1667, 0.1039], ["Ga", 0.5, 0.5, 0.1039], ["Ga", 0.6667, 0.8333, 0.1039], ["Ga", 0.5, 0.0, 0.1039], ["Ga", 0.6667, 0.3333, 0.1039], ["Ga", 0.8333, 0.6667, 0.1039], ["Ga", 0.8333, 0.1667, 0.1039], ["N", 0.1667, 0.6667, 0.1167], ["N", 0.3333, 1.0, 0.1167], ["N", 0.1667, 0.1667, 0.1167], ["N", 0.3333, 0.5, 0.1167], ["N", 0.5, 0.8333, 0.1167], ["N", 0.5, 0.3333, 0.1167], ["N", 0.6667, 0.6667, 0.1167], ["N", 0.8333, 1.0, 0.1167], ["N", 0.6667, 0.1667, 0.1167], ["N", 0.8333, 0.5, 0.1167], ["N", 0.0, 0.8333, 0.1167], ["N", 1.0, 0.3333, 0.1167], ["Ga", 0.1667, 0.6667, 0.1558], ["Ga", 0.3333, 1.0, 0.1558], ["Ga", 0.1667, 0.1667, 0.1558], ["Ga", 0.3333, 0.5, 0.1558], ["Ga", 0.5, 0.8333, 0.1558], ["Ga", 0.5, 0.3333, 0.1558], ["Ga", 0.6667, 0.6667, 0.1558], ["Ga", 0.8333, 1.0, 0.1558], ["Ga", 0.6667, 0.1667, 0.1558], ["Ga", 0.8333, 0.5, 0.1558], ["Ga", 0.0, 0.8333, 0.1558], ["Ga", 1.0, 0.3333, 0.1558], ["N", 0.0, 0.5, 0.1686], ["N", 0.1667, 0.8333, 0.1686], ["N", 0.0, 0.0, 0.1686], ["N", 0.1667, 0.3333, 0.1686], ["N", 0.3333, 0.6667, 0.1686], ["N", 0.3333, 0.1667, 0.1686], ["N", 0.5, 0.5, 0.1686], ["N", 0.6667, 0.8333, 0.1686], ["N", 0.5, 0.0, 0.1686], ["N", 0.6667, 0.3333, 0.1686], ["N", 0.8333, 0.6667, 0.1686], ["N", 0.8333, 0.1667, 0.1686], ["Ga", 0.0, 0.5, 0.2078], ["Ga", 0.1667, 0.8333, 0.2078], ["Ga", 0.0, 0.0, 0.2078], ["Ga", 0.1667, 0.3333, 0.2078], ["Ga", 0.3333, 0.6667, 0.2078], ["Ga", 0.3333, 0.1667, 0.2078], ["Ga", 0.5, 0.5, 0.2078], ["Ga", 0.6667, 0.8333, 0.2078], ["Ga", 0.5, 0.0, 0.2078], ["Ga", 0.6667, 0.3333, 0.2078], ["Ga", 0.8333, 0.6667, 0.2078], ["Ga", 0.8333, 0.1667, 0.2078], ["N", 0.1667, 0.6667, 0.2206], ["N", 0.3333, 1.0, 0.2206], ["N", 0.1667, 0.1667, 0.2206], ["N", 0.3333, 0.5, 0.2206], ["N", 0.5, 0.8333, 0.2206], ["N", 0.5, 0.3333, 0.2206], ["N", 0.6667, 0.6667, 0.2206], ["N", 0.8333, 1.0, 0.2206], ["N", 0.6667, 0.1667, 0.2206], ["N", 0.8333, 0.5, 0.2206], ["N", 0.0, 0.8333, 0.2206], ["N", 1.0, 0.3333, 0.2206], ["H", 0.3333, 1.0, 0.241], ["H", 0.1667, 0.1667, 0.241], ["H", 0.3333, 0.5, 0.241], ["H", 0.5, 0.8333, 0.241], ["H", 0.6667, 0.6667, 0.241], ["H", 0.6667, 0.1667, 0.241], ["H", 0.8333, 0.5, 0.241], ["H", 0.0, 0.8333, 0.241], ["H", 1.0, 0.3333, 0.241], ["La", 0.3637, 0.0229, 0.756], ["O", 0.8236, 0.3627, 0.9083], ["Ba", 0.3452, 0.0123, 0.9249], ["O", 0.9129, 0.287, 0.7131], ["O", 0.7527, 0.9386, 0.6594], ["O", 0.2708, 0.7851, 0.901], ["Ba", 0.9738, 0.2923, 0.8706], ["O", 0.2002, 0.4385, 0.9074], ["O", 0.8879, 0.0954, 0.9121], ["N", 0.4175, 0.9103, 0.6599], ["O", 0.4663, 0.6708, 0.7667], ["O", 0.4786, 0.4949, 0.6011], ["O", 0.5211, 0.0295, 0.9609], ["O", 0.8234, 0.6392, 0.962], ["O", 0.2208, 0.3922, 0.726], ["La", 0.9997, 0.6616, 0.625], ["La", 0.2512, 0.5989, 0.7498], ["O", 0.8113, 0.1518, 0.7691], ["O", 0.1969, 0.1278, 0.9086], ["O", 0.3585, 0.7037, 0.5984], ["La", 0.961, 0.8293, 0.7449], ["O", 0.151, 0.864, 0.9605], ["O", 0.39, 0.1578, 0.5989], ["O", 0.8634, 0.3805, 0.831], ["O", 0.7543, 0.5735, 0.6505], ["La", 0.9522, 0.2358, 0.807], ["O", 0.9545, 0.9698, 0.5989], ["Ba", 0.5932, 0.2788, 0.8099], ["O", 0.0482, 0.1556, 0.6534], ["O", 0.6058, 0.5502, 0.7149], ["Ba", 0.8944, 0.9145, 0.8776], ["O", 0.6313, 0.2773, 0.6943], ["La", 0.664, 0.9108, 0.7598], ["O", 0.2649, 0.6592, 0.7062], ["O", 0.7204, 0.8539, 0.9627], ["N", 0.0356, 0.5807, 0.6672], ["La", 0.1912, 0.8003, 0.6845], ["La", 0.6989, 0.4253, 0.8794], ["La", 0.9976, 0.3273, 0.9356], ["O", 0.4591, 0.0289, 0.7943], ["O", 0.5904, 0.7829, 0.907], ["La", 0.1666, 0.0693, 0.6211], ["O", 0.1838, 0.8596, 0.5997], ["O", 0.0627, 0.1314, 0.7836], ["O", 0.0841, 0.8974, 0.6532], ["O", 0.5011, 0.263, 0.7522], ["O", 0.182, 0.3327, 0.8409], ["O", 0.499, 0.2423, 0.8594], ["Ba", 0.5056, 0.6928, 0.6892], ["O", 0.3296, 0.4942, 0.6621], ["O", 0.1321, 0.2743, 0.5984], ["La", 0.337, 0.5133, 0.8135], ["O", 0.1186, 0.4622, 0.7879], ["La", 0.3347, 0.346, 0.9324], ["La", 0.2676, 0.1935, 0.8617], ["O", 0.6745, 0.1483, 0.6337], ["La", 0.8606, 0.1089, 0.6225], ["Ba", 0.6891, 0.7261, 0.6215], ["O", 0.354, 0.679, 0.8428], ["Ba", 0.0355, 0.0212, 0.9494], ["La", 0.0285, 0.1849, 0.7402], ["Ba", 0.3062, 0.8828, 0.8319], ["La", 0.6706, 0.6545, 0.9324], ["Ba", 0.0254, 0.6653, 0.9262], ["O", 0.8191, 0.6598, 0.8969], ["La", 0.9521, 0.9603, 0.6821], ["O", 0.3451, 0.1869, 0.9622], ["N", 0.121, 0.8311, 0.7844], ["Ba", 0.6268, 0.3613, 0.6193], ["O", 0.1465, 0.292, 0.964], ["O", 0.6659, 0.9271, 0.5958], ["La", 0.4457, 0.9376, 0.6163], ["O", 0.5632, 0.4072, 0.9156], ["O", 0.835, 0.9479, 0.7272], ["N", 0.1677, 0.7641, 0.7693], ["La", 0.3614, 0.6605, 0.8879], ["O", 0.0183, 0.4883, 0.5999], ["La", 0.2685, 0.4882, 0.6185], ["La", 0.6272, 0.0758, 0.6794], ["La", 0.6099, 0.5381, 0.7632], ["La", 0.6721, 0.9848, 0.9339], ["La", 0.9736, 0.5659, 0.7959], ["La", 0.9959, 0.9405, 0.8092], ["O", 0.9594, 0.7582, 0.7034], ["O", 0.9807, 0.4846, 0.9632], ["O", 0.504, 0.4548, 0.8056], ["La", 0.7276, 0.2731, 0.74], ["O", 0.8096, 0.6143, 0.5965], ["O", 0.8906, 0.0519, 0.8364], ["Ba", 0.6841, 0.3401, 0.9524], ["O", 0.5494, 0.0078, 0.7325], ["O", 0.7859, 0.7903, 0.7767], ["N", 0.1323, 0.9759, 0.8466], ["O", 0.1392, 0.0495, 0.7242], ["Ba", 0.3955, 0.3024, 0.7059], ["O", 0.8222, 0.1683, 0.9642], ["La", 0.7995, 0.5288, 0.6903], ["N", 0.8107, 0.4969, 0.7645], ["O", 0.4921, 0.5139, 0.9634], ["La", 0.1096, 0.4308, 0.6851]]}, "structure_after_r2scan": {"lattice_angstrom": [[9.567, 5.524, 0.0], [-9.567, 5.524, 0.0], [0.0, 0.0, 50.004]], "sites_fractional": [["Ga", 0.0059, 0.4989, 0.5637], ["Ga", 0.1652, 0.8343, 0.5627], ["Ga", 0.9919, 0.9925, 0.5618], ["Ga", 0.1586, 0.3191, 0.5622], ["Ga", 0.3353, 0.6738, 0.5617], ["Ga", 0.3448, 0.1688, 0.5633], ["Ga", 0.4954, 0.5023, 0.5642], ["Ga", 0.6686, 0.8533, 0.5605], ["Ga", 0.5, 0.9974, 0.5531], ["Ga", 0.6744, 0.3347, 0.5604], ["Ga", 0.8284, 0.6599, 0.5619], ["Ga", 0.8268, 0.1609, 0.5591], ["N", 0.1677, 0.6697, 0.5489], ["N", 0.333, 0.9996, 0.5479], ["N", 0.1695, 0.1578, 0.5497], ["N", 0.326, 0.4972, 0.5501], ["N", 0.4981, 0.8312, 0.5457], ["N", 0.5052, 0.3397, 0.5494], ["N", 0.6636, 0.6747, 0.5507], ["N", 0.8383, 0.0041, 0.546], ["N", 0.6646, 0.1652, 0.5462], ["N", 0.8397, 0.4999, 0.548], ["N", 0.9962, 0.8285, 0.549], ["N", 0.9978, 0.3296, 0.5487], ["Ga", 0.1664, 0.6669, 0.5101], ["Ga", 0.3304, 0.9998, 0.5087], ["Ga", 0.167, 0.1652, 0.5102], ["Ga", 0.3321, 0.4992, 0.5105], ["Ga", 0.4994, 0.8307, 0.5074], ["Ga", 0.5001, 0.3346, 0.51], ["Ga", 0.6659, 0.6673, 0.5106], ["Ga", 0.8347, 0.0003, 0.508], ["Ga", 0.6679, 0.1683, 0.5072], ["Ga", 0.8355, 0.5007, 0.5094], ["Ga", 0.9993, 0.8324, 0.51], ["Ga", 0.0008, 0.3343, 0.5096], ["N", 0.0, 0.5, 0.4964], ["N", 0.1667, 0.8333, 0.4964], ["N", 0.0, 0.0, 0.4964], ["N", 0.1667, 0.3333, 0.4964], ["N", 0.3333, 0.6667, 0.4964], ["N", 0.3333, 0.1667, 0.4964], ["N", 0.5, 0.5, 0.4964], ["N", 0.6667, 0.8333, 0.4964], ["N", 0.5, 0.0, 0.4964], ["N", 0.6667, 0.3333, 0.4964], ["N", 0.8333, 0.6667, 0.4964], ["N", 0.8333, 0.1667, 0.4964], ["Ga", 0.0, 0.5, 0.4572], ["Ga", 0.1667, 0.8333, 0.4572], ["Ga", 0.0, 0.0, 0.4572], ["Ga", 0.1667, 0.3333, 0.4572], ["Ga", 0.3333, 0.6667, 0.4572], ["Ga", 0.3333, 0.1667, 0.4572], ["Ga", 0.5, 0.5, 0.4572], ["Ga", 0.6667, 0.8333, 0.4572], ["Ga", 0.5, 0.0, 0.4572], ["Ga", 0.6667, 0.3333, 0.4572], ["Ga", 0.8333, 0.6667, 0.4572], ["Ga", 0.8333, 0.1667, 0.4572], ["N", 0.1667, 0.6667, 0.4444], ["N", 0.3333, 1.0, 0.4444], ["N", 0.1667, 0.1667, 0.4444], ["N", 0.3333, 0.5, 0.4444], ["N", 0.5, 0.8333, 0.4444], ["N", 0.5, 0.3333, 0.4444], ["N", 0.6667, 0.6667, 0.4444], ["N", 0.8333, 1.0, 0.4444], ["N", 0.6667, 0.1667, 0.4444], ["N", 0.8333, 0.5, 0.4444], ["N", 0.0, 0.8333, 0.4444], ["N", 1.0, 0.3333, 0.4444], ["Ga", 0.1667, 0.6667, 0.4053], ["Ga", 0.3333, 1.0, 0.4053], ["Ga", 0.1667, 0.1667, 0.4053], ["Ga", 0.3333, 0.5, 0.4053], ["Ga", 0.5, 0.8333, 0.4053], ["Ga", 0.5, 0.3333, 0.4053], ["Ga", 0.6667, 0.6667, 0.4053], ["Ga", 0.8333, 1.0, 0.4053], ["Ga", 0.6667, 0.1667, 0.4053], ["Ga", 0.8333, 0.5, 0.4053], ["Ga", 0.0, 0.8333, 0.4053], ["Ga", 1.0, 0.3333, 0.4053], ["N", 0.0, 0.5, 0.3925], ["N", 0.1667, 0.8333, 0.3925], ["N", 0.0, 0.0, 0.3925], ["N", 0.1667, 0.3333, 0.3925], ["N", 0.3333, 0.6667, 0.3925], ["N", 0.3333, 0.1667, 0.3925], ["N", 0.5, 0.5, 0.3925], ["N", 0.6667, 0.8333, 0.3925], ["N", 0.5, 0.0, 0.3925], ["N", 0.6667, 0.3333, 0.3925], ["N", 0.8333, 0.6667, 0.3925], ["N", 0.8333, 0.1667, 0.3925], ["Ga", 0.0, 0.5, 0.3534], ["Ga", 0.1667, 0.8333, 0.3534], ["Ga", 0.0, 0.0, 0.3534], ["Ga", 0.1667, 0.3333, 0.3534], ["Ga", 0.3333, 0.6667, 0.3534], ["Ga", 0.3333, 0.1667, 0.3534], ["Ga", 0.5, 0.5, 0.3534], ["Ga", 0.6667, 0.8333, 0.3534], ["Ga", 0.5, 0.0, 0.3534], ["Ga", 0.6667, 0.3333, 0.3534], ["Ga", 0.8333, 0.6667, 0.3534], ["Ga", 0.8333, 0.1667, 0.3534], ["N", 0.1667, 0.6667, 0.3406], ["N", 0.3333, 1.0, 0.3406], ["N", 0.1667, 0.1667, 0.3406], ["N", 0.3333, 0.5, 0.3406], ["N", 0.5, 0.8333, 0.3406], ["N", 0.5, 0.3333, 0.3406], ["N", 0.6667, 0.6667, 0.3406], ["N", 0.8333, 1.0, 0.3406], ["N", 0.6667, 0.1667, 0.3406], ["N", 0.8333, 0.5, 0.3406], ["N", 0.0, 0.8333, 0.3406], ["N", 1.0, 0.3333, 0.3406], ["H", 0.3333, 1.0, 0.3202], ["H", 0.1667, 0.1667, 0.3202], ["H", 0.3333, 0.5, 0.3202], ["H", 0.5, 0.8333, 0.3202], ["H", 0.6667, 0.6667, 0.3202], ["H", 0.6667, 0.1667, 0.3202], ["H", 0.8333, 0.5, 0.3202], ["H", 0.0, 0.8333, 0.3202], ["H", 1.0, 0.3333, 0.3202], ["Ga", 0.0003, 0.5002, 0.9991], ["Ga", 0.1675, 0.8354, 0.9964], ["Ga", 0.9987, 0.9983, 0.0121], ["Ga", 0.1668, 0.3325, 0.9997], ["Ga", 0.3334, 0.6674, 0.9933], ["Ga", 0.3347, 0.1645, 0.9981], ["Ga", 0.499, 0.5019, 0.9989], ["Ga", 0.6704, 0.8326, 0.9985], ["Ga", 0.5014, 0.0017, 0.9971], ["Ga", 0.667, 0.3336, 0.0124], ["Ga", 0.8302, 0.6643, 0.9977], ["Ga", 0.8358, 0.1689, 0.0007], ["N", 0.1648, 0.6695, 0.0112], ["N", 0.3347, 0.9996, 0.0116], ["N", 0.1697, 0.1656, 0.0135], ["N", 0.3325, 0.4984, 0.0121], ["N", 0.5053, 0.8376, 0.0109], ["N", 0.4973, 0.3324, 0.0132], ["N", 0.6673, 0.6662, 0.0124], ["N", 0.832, 0.0008, 0.0142], ["N", 0.6674, 0.1654, 0.0138], ["N", 0.8345, 0.5029, 0.0138], ["N", 0.9975, 0.8291, 0.0127], ["N", 0.0017, 0.3343, 0.0132], ["Ga", 0.1681, 0.6677, 0.0502], ["Ga", 0.3335, 0.9991, 0.0506], ["Ga", 0.171, 0.171, 0.0528], ["Ga", 0.3332, 0.5016, 0.0508], ["Ga", 0.4995, 0.8328, 0.0501], ["Ga", 0.4954, 0.3339, 0.0526], ["Ga", 0.6666, 0.6668, 0.0511], ["Ga", 0.8288, 0.9993, 0.0532], ["Ga", 0.6656, 0.1617, 0.0529], ["Ga", 0.8382, 0.5045, 0.0528], ["Ga", 0.0005, 0.8281, 0.0523], ["Ga", 0.001, 0.3343, 0.0516], ["N", 0.0, 0.5, 0.0647], ["N", 0.1667, 0.8333, 0.0647], ["N", 0.0, 0.0, 0.0647], ["N", 0.1667, 0.3333, 0.0647], ["N", 0.3333, 0.6667, 0.0647], ["N", 0.3333, 0.1667, 0.0647], ["N", 0.5, 0.5, 0.0647], ["N", 0.6667, 0.8333, 0.0647], ["N", 0.5, 0.0, 0.0647], ["N", 0.6667, 0.3333, 0.0647], ["N", 0.8333, 0.6667, 0.0647], ["N", 0.8333, 0.1667, 0.0647], ["Ga", 0.0, 0.5, 0.1039], ["Ga", 0.1667, 0.8333, 0.1039], ["Ga", 0.0, 0.0, 0.1039], ["Ga", 0.1667, 0.3333, 0.1039], ["Ga", 0.3333, 0.6667, 0.1039], ["Ga", 0.3333, 0.1667, 0.1039], ["Ga", 0.5, 0.5, 0.1039], ["Ga", 0.6667, 0.8333, 0.1039], ["Ga", 0.5, 0.0, 0.1039], ["Ga", 0.6667, 0.3333, 0.1039], ["Ga", 0.8333, 0.6667, 0.1039], ["Ga", 0.8333, 0.1667, 0.1039], ["N", 0.1667, 0.6667, 0.1167], ["N", 0.3333, 1.0, 0.1167], ["N", 0.1667, 0.1667, 0.1167], ["N", 0.3333, 0.5, 0.1167], ["N", 0.5, 0.8333, 0.1167], ["N", 0.5, 0.3333, 0.1167], ["N", 0.6667, 0.6667, 0.1167], ["N", 0.8333, 1.0, 0.1167], ["N", 0.6667, 0.1667, 0.1167], ["N", 0.8333, 0.5, 0.1167], ["N", 0.0, 0.8333, 0.1167], ["N", 1.0, 0.3333, 0.1167], ["Ga", 0.1667, 0.6667, 0.1558], ["Ga", 0.3333, 1.0, 0.1558], ["Ga", 0.1667, 0.1667, 0.1558], ["Ga", 0.3333, 0.5, 0.1558], ["Ga", 0.5, 0.8333, 0.1558], ["Ga", 0.5, 0.3333, 0.1558], ["Ga", 0.6667, 0.6667, 0.1558], ["Ga", 0.8333, 1.0, 0.1558], ["Ga", 0.6667, 0.1667, 0.1558], ["Ga", 0.8333, 0.5, 0.1558], ["Ga", 0.0, 0.8333, 0.1558], ["Ga", 1.0, 0.3333, 0.1558], ["N", 0.0, 0.5, 0.1686], ["N", 0.1667, 0.8333, 0.1686], ["N", 0.0, 0.0, 0.1686], ["N", 0.1667, 0.3333, 0.1686], ["N", 0.3333, 0.6667, 0.1686], ["N", 0.3333, 0.1667, 0.1686], ["N", 0.5, 0.5, 0.1686], ["N", 0.6667, 0.8333, 0.1686], ["N", 0.5, 0.0, 0.1686], ["N", 0.6667, 0.3333, 0.1686], ["N", 0.8333, 0.6667, 0.1686], ["N", 0.8333, 0.1667, 0.1686], ["Ga", 0.0, 0.5, 0.2078], ["Ga", 0.1667, 0.8333, 0.2078], ["Ga", 0.0, 0.0, 0.2078], ["Ga", 0.1667, 0.3333, 0.2078], ["Ga", 0.3333, 0.6667, 0.2078], ["Ga", 0.3333, 0.1667, 0.2078], ["Ga", 0.5, 0.5, 0.2078], ["Ga", 0.6667, 0.8333, 0.2078], ["Ga", 0.5, 0.0, 0.2078], ["Ga", 0.6667, 0.3333, 0.2078], ["Ga", 0.8333, 0.6667, 0.2078], ["Ga", 0.8333, 0.1667, 0.2078], ["N", 0.1667, 0.6667, 0.2206], ["N", 0.3333, 1.0, 0.2206], ["N", 0.1667, 0.1667, 0.2206], ["N", 0.3333, 0.5, 0.2206], ["N", 0.5, 0.8333, 0.2206], ["N", 0.5, 0.3333, 0.2206], ["N", 0.6667, 0.6667, 0.2206], ["N", 0.8333, 1.0, 0.2206], ["N", 0.6667, 0.1667, 0.2206], ["N", 0.8333, 0.5, 0.2206], ["N", 0.0, 0.8333, 0.2206], ["N", 1.0, 0.3333, 0.2206], ["H", 0.3333, 1.0, 0.241], ["H", 0.1667, 0.1667, 0.241], ["H", 0.3333, 0.5, 0.241], ["H", 0.5, 0.8333, 0.241], ["H", 0.6667, 0.6667, 0.241], ["H", 0.6667, 0.1667, 0.241], ["H", 0.8333, 0.5, 0.241], ["H", 0.0, 0.8333, 0.241], ["H", 1.0, 0.3333, 0.241], ["La", 0.3671, 0.0056, 0.7566], ["O", 0.8203, 0.3581, 0.9075], ["Ba", 0.3407, 0.0053, 0.9257], ["O", 0.9115, 0.3061, 0.7134], ["O", 0.7352, 0.9449, 0.6584], ["O", 0.262, 0.7856, 0.8986], ["Ba", 0.9716, 0.2853, 0.8708], ["O", 0.1917, 0.4289, 0.9069], ["O", 0.8865, 0.0912, 0.9123], ["N", 0.3932, 0.9325, 0.6589], ["O", 0.4605, 0.6707, 0.7678], ["O", 0.4741, 0.4991, 0.6007], ["O", 0.5288, 0.0445, 0.9611], ["O", 0.8272, 0.6456, 0.9615], ["O", 0.2169, 0.4027, 0.7251], ["La", 0.9957, 0.6705, 0.6246], ["La", 0.245, 0.6004, 0.7497], ["O", 0.8063, 0.1627, 0.7697], ["O", 0.1928, 0.1212, 0.9071], ["O", 0.3735, 0.7181, 0.5976], ["La", 0.963, 0.8629, 0.746], ["O", 0.1481, 0.8616, 0.9608], ["O", 0.3792, 0.1587, 0.5995], ["O", 0.8547, 0.3824, 0.8357], ["O", 0.7265, 0.5925, 0.6539], ["La", 0.9542, 0.2229, 0.8073], ["O", 0.9483, 0.9717, 0.598], ["Ba", 0.591, 0.2703, 0.8084], ["O", 0.0355, 0.1586, 0.6528], ["O", 0.5997, 0.5481, 0.7178], ["Ba", 0.934, 0.9289, 0.8799], ["O", 0.6204, 0.2845, 0.6941], ["La", 0.6561, 0.9165, 0.7623], ["O", 0.2589, 0.6681, 0.7059], ["O", 0.7206, 0.8485, 0.9626], ["N", 0.0241, 0.5882, 0.6668], ["La", 0.1756, 0.8048, 0.6851], ["La", 0.7105, 0.4253, 0.8769], ["La", 0.9913, 0.3218, 0.9362], ["O", 0.4783, 0.0056, 0.7921], ["O", 0.5747, 0.7741, 0.9091], ["La", 0.1537, 0.0741, 0.6214], ["O", 0.1781, 0.8618, 0.5991], ["O", 0.0329, 0.1005, 0.7811], ["O", 0.0614, 0.8937, 0.6521], ["O", 0.4862, 0.2439, 0.7535], ["O", 0.1727, 0.3197, 0.8382], ["O", 0.5093, 0.2402, 0.8576], ["Ba", 0.5041, 0.6893, 0.6919], ["O", 0.3261, 0.5076, 0.6614], ["O", 0.1361, 0.2812, 0.5983], ["La", 0.3329, 0.5112, 0.8133], ["O", 0.1126, 0.4459, 0.7864], ["La", 0.3298, 0.3396, 0.9321], ["La", 0.2856, 0.2032, 0.8616], ["O", 0.6627, 0.156, 0.6349], ["La", 0.8489, 0.1211, 0.624], ["Ba", 0.6814, 0.7383, 0.6202], ["O", 0.3408, 0.6675, 0.8439], ["Ba", 0.0286, 0.0156, 0.9509], ["La", 0.0152, 0.1999, 0.7393], ["Ba", 0.3179, 0.8804, 0.8326], ["La", 0.6691, 0.6504, 0.9309], ["Ba", 0.0217, 0.6588, 0.9273], ["O", 0.8268, 0.6652, 0.8963], ["La", 0.9363, 0.9622, 0.6819], ["O", 0.3349, 0.1775, 0.9619], ["N", 0.1113, 0.8207, 0.7842], ["Ba", 0.603, 0.3692, 0.6249], ["O", 0.1453, 0.29, 0.9638], ["O", 0.6782, 0.9608, 0.5909], ["La", 0.4343, 0.9546, 0.6162], ["O", 0.5523, 0.409, 0.9109], ["O", 0.8216, 0.9555, 0.7275], ["N", 0.1561, 0.7535, 0.769], ["La", 0.3512, 0.6559, 0.8897], ["O", 0.0407, 0.5085, 0.5997], ["La", 0.2643, 0.4994, 0.618], ["La", 0.6087, 0.0781, 0.6795], ["La", 0.613, 0.548, 0.7657], ["La", 0.6696, 0.9797, 0.9346], ["La", 0.9699, 0.5567, 0.7983], ["La", 0.9957, 0.9304, 0.8114], ["O", 0.9497, 0.7671, 0.7057], ["O", 0.9587, 0.4695, 0.9637], ["O", 0.4986, 0.4519, 0.8068], ["La", 0.7197, 0.2773, 0.7407], ["O", 0.8013, 0.6154, 0.5974], ["O", 0.89, 0.0401, 0.8371], ["Ba", 0.6699, 0.3409, 0.9512], ["O", 0.5444, 0.0014, 0.7313], ["O", 0.7777, 0.7879, 0.7764], ["N", 0.1545, 0.9882, 0.8447], ["O", 0.1175, 0.0703, 0.7192], ["Ba", 0.3836, 0.296, 0.7097], ["O", 0.8283, 0.1537, 0.9647], ["La", 0.7883, 0.5378, 0.6912], ["N", 0.7904, 0.474, 0.771], ["O", 0.5081, 0.4895, 0.9627], ["La", 0.1085, 0.4444, 0.6847]]}, "definitions": "The barrier for holes is the channel's valence edge less the insulator's, and that for electrons is the insulator's conduction edge less the channel's. By our own rule, the glass's valence edge passes over one filled level for every 20 anions, which in oxides usually puts it 0.2 to 0.7 eV under the highest, and with nitrogen can put it further. Its conduction edge passes over up to as many empty levels that are spread over fewer than ten atoms.", "run_times": ["r²SCAN and HSE06 on the channel's crystal (4 atoms): 11 s on 16 vCPUs (Intel Xeon).", "melt, quench and vibrations of the glass with PET-MAD, 6 runs (91 atoms): 1,677 to 2,306 s each on 4 vCPUs (AMD EPYC).", "r²SCAN relaxation of the glass in the DFT code, 6 runs (91 atoms): 162 to 432 s each on 16 vCPUs (AMD EPYC).", "levels of the glass in the DFT code, once with HSE06 and twice with dielectric-dependent PBE0, 6 runs (91 atoms): 323 to 631 s each on 16 vCPUs (AMD EPYC, Intel Xeon).", "melt and quench of the insulator on the channel with PET-MAD, 10 runs (268 atoms): 1,029 to 1,307 s each on 16 vCPUs (AMD EPYC, Intel Xeon).", "r²SCAN relaxation of the stack in the DFT code, 10 runs (358 atoms): 549 to 4,227 s each on 16 vCPUs (AMD EPYC, Intel Xeon)."]}